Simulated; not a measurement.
{"stack_from_the_bottom_up": "IrAl(110) | 7 atomic planes of N-terminated TiN(111) | IrAl(110)", "subject": "The electrical resistance and the adhesion of a thin crystalline layer between two conductors, as at the floor of a via in a chip's wiring.", "series": ["Conductors on both sides of 7 atomic planes of N-terminated TiN(111) (what changes is the conductor, and with it the match of the lattices)", "Liners between two crystals of IrAl(110) (what changes is the liner, which is one sheet, a film of about 1 nm, or a few such films)"], "method": {"structure": "Plane-wave PAW r²SCAN in our DFT code, at 0 K, with a smooth cutoff centred on 570 eV and no spin–orbit coupling. The slab has 190 atoms and 77 Å², with vacuum beyond it and a dipole correction. Its crystals share one plane lattice, at which each bulk was relaxed along the normal. Each lead's outer planes keep that bulk's spacing, and the upper ones move as one block. The rest was relaxed with 10 k-points in the plane and 0.2 eV of Gaussian smearing, without spin.", "search": "The learned potentials PET-MAD-XS and PET-MAD proposed forms, in 360 relaxations and short anneals. Those varied each crystal's translation and twin, and the number of each lead's atoms at its face (by whole formula units), which come from or go to its bulk. 2 of 2 independent searches ended within 0.01 J/m² of PET-MAD's lowest. r²SCAN relaxed 8 forms, and the lowest that kept both leads' crystals whole is given. The faces, their terminations and orientation, and the repeat were chosen, and not searched. The interfaces were kept sharp, so mixing and reaction weren't tried.", "resistance": "Landauer transmission at zero bias between two semi-infinite perfect crystals, from plane-wave PAW DFT in our DFT code, in r²SCAN, PBEsol, LAK (the meta-GGA of Lebeda, Aschebrock and Kümmel) and PBEsol+SOC (with spin–orbit coupling), all on one structure. The junction's potential comes from a slab of 310 atoms, with about 15 Å or more of each crystal, k-points that span 38 Å or more, a Gaussian smearing of 0.1 eV and no search for lower electronic states. Each crystal's potential comes from a bulk run of its own. The plane waves fade out smoothly around 570 eV in r²SCAN, 480 eV in PBEsol, 570 eV in LAK and 480 eV in PBEsol+SOC. The conductance per area, G, is averaged over the electrons' energies at 300 K, with the atoms at rest, and is summed over 1,141 inequivalent k-points in r²SCAN, which the program refined. With G₁ and G₂ the perfect crystals' ballistic conductances, the specific resistance is 1/G − (1/G₁ + 1/G₂)/2, a formula that takes the arriving electrons' directions to be randomised. 1 fΩ m² is 10⁻¹⁵ Ω m².", "adhesion": "The work of adhesion parts two materials. A bare lead is left with a perfect, pure face, for which any atoms come from or go to its bulk, and a film stays on its other side. The stack has the same layers from both ends, so only its upper side was parted. Each half keeps the stack's plane lattice, and was shaken and relaxed by r²SCAN, with no search for reconstructions. The energies are single points with 22 k-points and 0.15 eV of smearing, extrapolated to none, each with a search for lower electronic states, which tries other magnetic orders in r²SCAN only. PBEsol and RPBE use r²SCAN's structures, scaled evenly to their own mean volume of the two leads."}, "checks_and_errors": {"resistance": "This method missed its lab check. On sharp joins of 27 pairs of elemental metals, the main method differed from the resistances measured in cold, mostly sputtered multilayers by a factor of 1.8 on average, with 16 too high, and several off by over threefold. A magnet counted by a quarter of the sum of its two spins' resistances. Without the 4 pairs that mix most in those samples the mean factor was 1.6. Where two pairs' measurements differ by over 75%, it ordered them rightly 83% of the time. Through a layer of h-BN it was many orders of magnitude under the one measurement, whose transferred sheet may not have been in clean contact. We found no usable measurement for a conducting liner, a residue or a compound's join. As a second code, SIESTA with TBtrans repeated 88 of our smaller junctions in PBEsol, on the same structures and by the same formula. Of those, 53 had a liner or residue, and 81 were drawn at random. It gave no result on 2 more. It hadn't finished 2 more. Our DFT code's whole resistance differed from SIESTA's by a median 1.9%, and by at most 17%.", "adhesion": "Works of adhesion missed our lab check, on 12 similar pairs, nearly all with Cu. Clean cells at 0 K differed from the measurements, most of which were made hot, by 99% of their size on average (10 too high).", "our_tests_of_these_stacks": "In 12 stacks, longer leads with refined k-points moved the resistance by under 4%, but by 9% through graphene. In eight, denser k-points moved the work by under 1%. Relaxing 4 Å more of each lead moved the work by up to 3%, and the resistance by up to 4% in six joins and by 5, 9 and 21% through three crystalline films. In 11 such stacks drawn at random, a search of twice the effort from another seed found a form over 0.01 J/m² lower once, by 0.08 J/m². The match matters more: Mo(001) | TiN(001) | Mo(001) had about three times the resistance and twice the adhesion with Mo[100] along TiN[110], atom for atom, as with their cube axes aligned, at 8:9 cells. ", "limits": "The film has no vacancies or grain boundaries, and its atoms are at rest, so it lacks a real film's own resistivity, and its resistance needn't rise with its thickness. A real liner is often amorphous, off its formula or oxidised. A small repeat has no widely spaced misfit dislocations, and fixes the crystals' orientation and strain."}, "layers_in_r²SCAN": {"lower IrAl": {"crystal": "CsCl type", "surface_cells": 6, "principal_strains_in_the_plane_percent": [0.7, 0.0], "strain_along_the_normal_percent": -0.3}, "TiN": {"crystal": "rock salt", "surface_cells": 10, "principal_strains_in_the_plane_percent": [0.0, -1.3], "height_from_its_lowest_atom_to_its_highest_A": 7.5, "mean_and_largest_distance_of_an_atom_from_its_crystal's_site_A": [0.09, 0.25], "least_angle_between_its_closest_rows_of_metal_atoms_and_those_of_the_crystal_below_deg": 19}, "upper IrAl": {"crystal": "CsCl type", "surface_cells": 6, "principal_strains_in_the_plane_percent": [0.7, 0.0], "strain_along_the_normal_percent": -0.3, "least_angle_between_its_closest_rows_of_metal_atoms_and_those_of_the_crystal_below_deg": 19}, "atoms_added_to_the_lower_and_the_upper_lead's_perfect_face": [0, 0]}, "resistance": {"by_method": {"r²SCAN": {"specific_resistance_fOhm_m2": 9.17, "conductance_per_fOhm_m2": 0.08028, "perfect_crystal's_ballistic_conductance_per_fOhm_m2": 0.304, "percent_of_channels_reflected": 73.6, "program's_estimate_of_the_k_sum's_error_in_the_conductance_percent": 0.8}, "PBEsol": {"specific_resistance_fOhm_m2": 7.69, "conductance_per_fOhm_m2": 0.09232, "perfect_crystal's_ballistic_conductance_per_fOhm_m2": 0.318, "percent_of_channels_reflected": 71.0, "program's_estimate_of_the_k_sum's_error_in_the_conductance_percent": 0.8}, "LAK": {"specific_resistance_fOhm_m2": 11.5, "conductance_per_fOhm_m2": 0.06585, "perfect_crystal's_ballistic_conductance_per_fOhm_m2": 0.274, "percent_of_channels_reflected": 76.0, "change_in_the_resistance_on_every_other_k_point_percent": -4.0}, "PBEsol+SOC": {"specific_resistance_fOhm_m2": 10.5, "conductance_per_fOhm_m2": 0.07248, "perfect_crystal's_ballistic_conductance_per_fOhm_m2": 0.304, "percent_of_channels_reflected": 76.2, "change_in_the_resistance_on_every_other_k_point_percent": -5.1}}, "range_across_methods_as_percent_of_their_mean": 39.5, "what_it_adds_to_a_via_of_10_by_10_nm_in_r²SCAN_ohm": 91.7}, "adhesion": {"TiN | upper IrAl": {"work_of_adhesion_J_m2": {"r²SCAN": 1.91, "PBEsol": 2.42, "RPBE": 1.27}, "work_functions_of_the_parted_faces_in_r²SCAN_eV": {"lower half": 6.9, "upper half": 5.11}}}, "other_low_forms": [{"r²SCAN_energy_over_the_given_form_J_m2": 0.037, "atoms_added_to_the_lower_and_the_upper_lead's_perfect_face": [0, -2], "r²SCAN_specific_resistance_fOhm_m2": 9.5}], "with_copper_for_comparison": {"Cu(111) | 7 atomic planes of N-terminated TiN(111) | Cu(111)": {"specific_resistance_fOhm_m2": {"r²SCAN": 2.62, "PBEsol": 2.2, "LAK": 2.89}, "work_of_adhesion_J_m2": {"r²SCAN": 1.85, "PBEsol": 2.19, "RPBE": 0.94}}}, "bonds_and_charges_in_r²SCAN": {"lower IrAl | TiN": {"spacing_of_the_two_first_layers_A": 1.77, "their_ranges_of_heights_A": [0.52, 0.31], "pairs_of_the_two_materials": {"Al-N": {"shortest_A": 1.87, "within_2.3_A": {"per_nm2": 11.8, "mean_A": 2.01}}, "Al-Ti": {"shortest_A": 2.81, "within_3.19_A": {"per_nm2": 10.5, "mean_A": 3.0}}, "Ir-N": {"shortest_A": 2.06, "within_2.54_A": {"per_nm2": 9.1, "mean_A": 2.17}}, "Ir-Ti": {"shortest_A": 2.98, "within_3.43_A": {"per_nm2": 7.8, "mean_A": 3.08}}}, "atoms_at_the_interface": {"lower IrAl": {"Al": {"atoms": 6, "mean_bader_charge_e": 2.31}, "Ir": {"atoms": 6, "mean_bader_charge_e": -1.64}}, "TiN": {"N": {"atoms": 10, "mean_bader_charge_e": -1.67}}}}, "TiN | upper IrAl": {"spacing_of_the_two_first_layers_A": 1.77, "their_ranges_of_heights_A": [0.31, 0.52], "pairs_of_the_two_materials": {"N-Al": {"shortest_A": 1.87, "within_2.3_A": {"per_nm2": 11.8, "mean_A": 2.01}}, "N-Ir": {"shortest_A": 2.06, "within_2.54_A": {"per_nm2": 9.1, "mean_A": 2.17}}, "Ti-Al": {"shortest_A": 2.81, "within_3.19_A": {"per_nm2": 10.5, "mean_A": 3.0}}, "Ti-Ir": {"shortest_A": 2.98, "within_3.43_A": {"per_nm2": 7.8, "mean_A": 3.08}}}, "atoms_at_the_interface": {"TiN": {"N": {"atoms": 10, "mean_bader_charge_e": -1.67}}, "upper IrAl": {"Ir": {"atoms": 6, "mean_bader_charge_e": -1.64}, "Al": {"atoms": 6, "mean_bader_charge_e": 2.31}}}}, "the leads' deeper relaxed planes": {"lower IrAl": {"Al": {"atoms": 12, "mean_bader_charge_e": 2.33}, "Ir": {"atoms": 12, "mean_bader_charge_e": -2.17}}, "upper IrAl": {"Ir": {"atoms": 12, "mean_bader_charge_e": -2.17}, "Al": {"atoms": 12, "mean_bader_charge_e": 2.33}}}, "net_bader_charge_e_per_nm2": {"lower IrAl": 7.7, "TiN": -15.3, "upper IrAl": 7.7}}, "structure": {"about": "The relaxed slab. Its first 24 atoms and its next 24 are perfect crystal, which the lower and the upper lead continue.", "cell_A": [[5.1845, 0.0, 0.0], [0.0, 14.7647, 0.0], [0.0, 0.0, 41.0]], "atoms_A": [["Al", 0.864, 9.843, 8.611], ["Al", 4.32, 12.304, 8.611], ["Al", 2.592, 0.0, 8.611], ["Al", 0.864, 2.461, 8.611], ["Al", 4.32, 4.922, 8.611], ["Al", 2.592, 7.382, 8.611], ["Ir", 3.456, 9.843, 8.611], ["Ir", 1.728, 12.304, 8.611], ["Ir", 0.0, 0.0, 8.611], ["Ir", 3.456, 2.461, 8.611], ["Ir", 1.728, 4.922, 8.611], ["Ir", 0.0, 7.382, 8.611], ["Al", 4.32, 8.613, 6.5], ["Al", 2.592, 11.074, 6.5], ["Al", 0.864, 13.534, 6.5], ["Al", 4.32, 1.23, 6.5], ["Al", 2.592, 3.691, 6.5], ["Al", 0.864, 6.152, 6.5], ["Ir", 1.728, 8.613, 6.5], ["Ir", 0.0, 11.074, 6.5], ["Ir", 3.456, 13.534, 6.5], ["Ir", 1.728, 1.23, 6.5], ["Ir", 0.0, 3.691, 6.5], ["Ir", 3.456, 6.152, 6.5], ["Ir", 1.447, 14.492, 32.001], ["Ir", 4.903, 2.188, 32.001], ["Ir", 3.175, 4.649, 32.001], ["Ir", 1.447, 7.11, 32.001], ["Ir", 4.903, 9.57, 32.001], ["Ir", 3.175, 12.031, 32.001], ["Al", 4.039, 14.492, 32.001], ["Al", 2.311, 2.188, 32.001], ["Al", 0.583, 4.649, 32.001], ["Al", 4.039, 7.11, 32.001], ["Al", 2.311, 9.57, 32.001], ["Al", 0.583, 12.031, 32.001], ["Ir", 3.175, 0.958, 34.112], ["Ir", 1.447, 3.418, 34.112], ["Ir", 4.903, 5.879, 34.112], ["Ir", 3.175, 8.34, 34.112], ["Ir", 1.447, 10.801, 34.112], ["Ir", 4.903, 13.262, 34.112], ["Al", 0.583, 0.958, 34.112], ["Al", 4.039, 3.418, 34.112], ["Al", 2.311, 5.879, 34.112], ["Al", 0.583, 8.34, 34.112], ["Al", 4.039, 10.801, 34.112], ["Al", 2.311, 13.262, 34.112], ["Al", 0.987, 13.435, 15.297], ["Al", 4.476, 1.268, 15.0], ["Al", 2.41, 3.624, 15.036], ["Al", 0.772, 6.258, 15.179], ["Al", 4.371, 8.649, 15.198], ["Al", 2.582, 11.085, 15.009], ["Ir", 3.63, 13.414, 14.801], ["Ir", 1.939, 1.037, 14.854], ["Ir", 4.968, 3.861, 14.836], ["Ir", 3.328, 6.243, 14.879], ["Ir", 1.797, 8.671, 14.778], ["Ir", 0.006, 11.016, 14.784], ["Al", 4.347, 12.277, 12.78], ["Al", 2.651, 14.724, 12.815], ["Al", 0.866, 2.453, 12.921], ["Al", 4.256, 4.968, 12.808], ["Al", 2.566, 7.381, 12.81], ["Al", 0.863, 9.843, 12.786], ["Ir", 1.736, 12.312, 12.821], ["Ir", 0.048, 0.001, 12.808], ["Ir", 3.442, 2.455, 12.808], ["Ir", 1.695, 4.933, 12.858], ["Ir", 5.139, 7.379, 12.851], ["Ir", 3.46, 9.838, 12.752], ["Al", 2.595, 11.079, 10.718], ["Al", 0.882, 13.54, 10.716], ["Al", 4.333, 1.235, 10.734], ["Al", 2.579, 3.691, 10.736], ["Al", 0.843, 6.148, 10.736], ["Al", 4.315, 8.605, 10.714], ["Ir", 0.013, 11.075, 10.689], ["Ir", 3.471, 13.535, 10.703], ["Ir", 1.736, 1.234, 10.717], ["Ir", -0.001, 3.693, 10.734], ["Ir", 3.435, 6.153, 10.709], ["Ir", 1.711, 8.601, 10.702], ["N", 4.573, 10.14, 16.678], ["N", 2.043, 11.644, 16.781], ["N", 4.64, 13.235, 16.698], ["N", 1.854, 14.649, 16.687], ["N", 4.572, 1.322, 16.868], ["N", 2.04, 2.878, 16.776], ["N", 4.636, 4.287, 16.826], ["N", 2.024, 5.75, 16.666], ["N", 4.636, 7.17, 16.557], ["N", 2.039, 8.715, 16.825], ["Ti", 0.345, 8.738, 17.842], ["Ti", 2.878, 10.193, 17.897], ["Ti", 0.271, 11.623, 17.685], ["Ti", 2.913, 13.163, 17.689], ["Ti", 0.245, 14.629, 17.962], ["Ti", 2.839, 1.329, 17.701], ["Ti", 0.283, 2.827, 17.731], ["Ti", 2.905, 4.297, 17.885], ["Ti", 0.299, 5.749, 17.899], ["Ti", 2.896, 7.234, 17.701], ["N", 1.14, 10.198, 19.075], ["N", 3.764, 11.686, 19.068], ["N", 1.15, 13.136, 19.082], ["N", 3.689, 14.621, 19.073], ["N", 1.149, 1.343, 19.106], ["N", 3.75, 2.809, 19.105], ["N", 1.157, 4.288, 19.086], ["N", 3.768, 5.78, 19.076], ["N", 1.187, 7.247, 19.079], ["N", 3.765, 8.711, 19.078], ["Ti", 2.048, 8.72, 20.306], ["Ti", 4.66, 10.188, 20.336], ["Ti", 1.971, 11.684, 20.277], ["Ti", 4.584, 13.152, 20.306], ["Ti", 2.06, 14.622, 20.314], ["Ti", 4.564, 1.334, 20.321], ["Ti", 1.966, 2.813, 20.28], ["Ti", 4.666, 4.294, 20.332], ["Ti", 2.067, 5.773, 20.291], ["Ti", 4.571, 7.25, 20.298], ["N", 2.867, 10.186, 21.544], ["N", 0.307, 11.674, 21.538], ["N", 2.866, 13.16, 21.535], ["N", 0.26, 14.625, 21.533], ["N", 2.863, 1.327, 21.536], ["N", 0.29, 2.819, 21.526], ["N", 2.882, 4.298, 21.507], ["N", 0.298, 5.764, 21.506], ["N", 2.942, 7.251, 21.54], ["N", 0.296, 8.736, 21.531], ["Ti", 3.718, 8.709, 22.923], ["Ti", 1.176, 10.249, 22.926], ["Ti", 3.753, 11.679, 22.715], ["Ti", 1.101, 13.134, 22.771], ["Ti", 3.735, 14.638, 22.911], ["Ti", 1.148, 1.358, 22.712], ["Ti", 3.726, 2.81, 22.728], ["Ti", 1.164, 4.28, 22.881], ["Ti", 3.792, 5.778, 22.911], ["Ti", 1.202, 7.243, 22.65], ["N", 4.589, 10.228, 23.832], ["N", 2.059, 11.732, 23.934], ["N", 4.592, 13.157, 23.787], ["N", 1.995, 14.702, 24.055], ["N", 4.607, 1.357, 23.946], ["N", 1.995, 2.82, 23.786], ["N", 4.591, 4.229, 23.836], ["N", 2.059, 5.785, 23.744], ["N", 4.776, 7.223, 23.925], ["N", 1.991, 8.637, 23.914], ["Ir", 1.44, 10.857, 25.828], ["Ir", 4.834, 13.202, 25.835], ["Ir", 3.303, 0.866, 25.733], ["Ir", 1.664, 3.247, 25.776], ["Ir", 4.692, 6.074, 25.759], ["Ir", 3.0, 8.459, 25.811], ["Al", 4.049, 10.788, 25.603], ["Al", 2.26, 13.224, 25.415], ["Al", 0.675, 0.85, 25.433], ["Al", 4.222, 3.487, 25.576], ["Al", 2.155, 5.841, 25.612], ["Al", 0.459, 8.44, 25.313], ["Ir", 3.171, 12.036, 27.861], ["Ir", 1.492, 14.495, 27.761], ["Ir", 4.937, 2.176, 27.754], ["Ir", 3.189, 4.654, 27.804], ["Ir", 1.398, 7.108, 27.805], ["Ir", 4.895, 9.562, 27.792], ["Al", 0.584, 12.031, 27.827], ["Al", 4.065, 14.493, 27.803], ["Al", 2.375, 2.141, 27.804], ["Al", 0.581, 4.656, 27.691], ["Al", 3.98, 7.15, 27.798], ["Al", 2.283, 9.597, 27.832], ["Ir", 4.92, 13.274, 29.91], ["Ir", 3.196, 0.956, 29.904], ["Ir", 1.448, 3.417, 29.878], ["Ir", 4.895, 5.875, 29.895], ["Ir", 3.16, 8.339, 29.909], ["Ir", 1.434, 10.799, 29.924], ["Al", 2.316, 13.269, 29.899], ["Al", 0.604, 0.961, 29.876], ["Al", 4.052, 3.418, 29.876], ["Al", 2.299, 5.874, 29.879], ["Al", 0.565, 8.334, 29.896], ["Al", 4.036, 10.796, 29.894]]}, "run_times": ["r²SCAN relaxation of a bulk crystal, in our DFT code (2 atoms): 9 s on 16 vCPUs (AMD EPYC).", "r²SCAN relaxation of a bulk crystal, in our DFT code (2 atoms): 5 s on 8 vCPUs (AMD EPYC).", "r²SCAN relaxation of the bulk crystals on their common plane lattice, in our DFT code (2 atoms): 100 s on 16 vCPUs (Intel Xeon 6975P-C).", "search for the stack's forms with the learned potentials PET-MAD-XS and PET-MAD, 2 runs (190 atoms): 941 to 958 s each on 16 vCPUs (AMD EPYC).", "r²SCAN relaxation of the stack, in our DFT code, 8 runs (186 to 190 atoms): 35 to 102 s each on one H100.", "r²SCAN single point of a strained bulk crystal, in our DFT code (2 atoms): 53 s on 16 vCPUs (AMD EPYC).", "r²SCAN single point, in our DFT code, 3 runs (130 to 190 atoms): 1,519 to 6,185 s each on 32 vCPUs (AMD EPYC, Intel Xeon).", "r²SCAN relaxation of one of the parted halves, in our DFT code (130 atoms): 197 s on 32 vCPUs (AMD EPYC).", "PBEsol relaxation of a bulk crystal, in our DFT code (2 atoms): 21 s on 16 vCPUs (Intel Xeon).", "PBEsol single point, in our DFT code (130 atoms): 35 s on one H100.", "RPBE relaxation of a bulk crystal, in our DFT code (2 atoms): 15 s on 16 vCPUs (AMD EPYC).", "RPBE single point, in our DFT code (130 atoms): 37 s on one H100.", "r²SCAN relaxation of one of the parted halves, in our DFT code (60 atoms): 109 s on 16 vCPUs (AMD EPYC).", "r²SCAN single point, in our DFT code (60 atoms): 1,958 s on 16 vCPUs (Intel Xeon).", "PBEsol single point, in our DFT code (60 atoms): 375 s on 16 vCPUs (AMD EPYC).", "RPBE single point, in our DFT code (60 atoms): 558 s on 16 vCPUs (Intel Xeon).", "PBEsol single point, in our DFT code (190 atoms): 2,074 s on 32 vCPUs (Intel Xeon).", "RPBE single point, in our DFT code (190 atoms): 3,451 s on 32 vCPUs (Intel Xeon).", "r²SCAN transmission in our DFT code, 3 runs (308 to 310 atoms): 165 to 1,619 s each on one H100.", "PBEsol transmission in our DFT code, 2 runs (310 atoms): 131 to 838 s each on one H100.", "LAK transmission in our DFT code (310 atoms): 176 s on one H100.", "transmission in our DFT code, with no result as it ran out of memory: 165 s on one H100.", "PBEsol+SOC transmission in our DFT code, in which at least one calculation stopped for want of memory: 24 s on 32 vCPUs (Intel Xeon).", "PBEsol+SOC transmission in our DFT code (310 atoms): 1,287 s on one H100."]}